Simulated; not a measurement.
{"formula": "Ba3ScMo2O9", "space_group": "Cm", "property": "band gap", "method": {"name": "HSE06, without phonons or spin–orbit coupling", "program": "dft", "known_error": "In our one test on a magnet of a 4d or 5d metal HSE06's gap was about 2 eV wider than the measured one, and in 44 magnetic insulators of 3d metals it missed by 0.7 eV on average."}, "notes": ["Whether the gap is direct is judged in the zone of the magnetic cell, which is twice as large as the crystal's primitive cell and folds its bands.", "An atomic sphere holds only a third to three quarters of a 4d or 5d ion's spin.", "The remaining notes are on the crystal's structure and ground state.", "The gap in r²SCAN+U may be too narrow, but a U on Mo or W can also open a gap in a crystal that is really a metal.", "r²SCAN+U can choose the wrong magnetic order, or give one to a crystal that really has none.", "With a U, an order of the d orbitals can distort a crystal far more than it really does."], "caution": "Some of these results are doubtful; see the notes after them.", "structure": {"cell": {"a": 10.034, "b": 5.789, "c": 7.092, "beta": 90.03}, "sites": [["Ba", "2a", 0, 0, 0], ["Ba", "2a", 0.3306, 0, 0.6601], ["Ba", "2a", 0.6644, 0, 0.3325], ["Sc", "2a", 0.0009, 0, 0.4943], ["Mo", "2a", 0.3314, 0, 0.1648], ["Mo", "2a", 0.6648, 0, 0.8311], ["O", "2a", 0.1649, 0, 0.3297], ["O", "2a", 0.51, 0, 0.9935], ["O", "2a", 0.8202, 0, 0.676], ["O", "4b", 0.0809, 0.2576, 0.6723], ["O", "4b", 0.2501, 0.2488, 0.9956], ["O", "4b", 0.4104, 0.2441, 0.3261]], "relaxed_in": "r²SCAN+U (U = 2.7 eV on Mo)", "starting_structure": "a calculated one from the Alexandria database"}, "values": {"band_gap_eV": 1.38, "gap_type": "indirect", "least_direct_gap_eV": 1.54, "sizes_of_the_largest_moments_within_atomic_spheres_μB": {"Mo": 0.96}}, "ground_state": {"method": "r²SCAN+U", "program": "dft", "energy_above_hull_meV_per_atom": 0, "band_gap_eV": 1.12, "magnetic_order": "antiferromagnetic"}, "notes_on_the_results": {"notes": ["Those differ slightly, which adds to the error of any difference between the runs, and can by itself fail a check.", "HSE06's state is the lower of two that were found with the d or f orbitals filled differently, by 12 meV per atom.", "HSE06 can hold up moments and open a false gap in a compound of a 4d or 5d metal that is really a metal, as many ruthenates and molybdates are.", "The remaining notes are on the crystal's structure and ground state.", "The crystal's relaxation began in space group P-3m1 with 15 atoms in the primitive cell, and didn't keep that symmetry."]}, "run_times": {"this_property": ["HSE06 single point with band energies (30 atoms, 18 k-points, bands at 9 k-points, spin-polarised): 24 min on 16 vCPUs (AMD EPYC).", "PBEsol+U single point, 2 runs (30 atoms, 8 k-points, spin-polarised): 14 to 17 s each on 4 vCPUs (AMD EPYC).", "PBEsol+U search for the lowest filling of the orbitals (30 atoms, 8 k-points, spin-polarised, light settings): 1.9 min on 4 vCPUs (AMD EPYC).", "HSE06 single point with band energies (30 atoms, 18 k-points, bands at 9 k-points, spin-polarised): 2.3 min on 16 vCPUs (AMD EPYC).", "Together these used 7.2 vCPU-hours."]}}